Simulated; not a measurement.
{"formula": "KCr(SO4)2", "space_group": "P-3", "property": "pair of antisites", "of": {"defect": "Cr and K on each other's sites", "ends_as": "another defect, in which an exchanged atom lies far from the site that it was given", "charge": 0}, "method": {"name": "r²SCAN+U (U = 1 eV on Cr) supercell, relaxed in a fixed cell", "program": "dft", "known_error": "It wasn't checked against measurement; in our tests larger cells changed it by up to 0.52 eV, and may change it by more where the two atoms aren't neighbours or leave their sites."}, "notes": ["Two nearby atoms of unlike elements, from among Cr and K, were exchanged in a ferromagnetic supercell of 108 atoms that repeats every 11.5 Å, and all atoms were relaxed in the fixed cell.", "Only the neutral defect was calculated, though in a crystal with a gap a charged one may cost less.", "The remaining notes are on the crystal's structure and ground state.", "In our tests on oxides, the gap in r²SCAN with a U missed measured ones by 0.5 eV on average, and was about as often too wide as too narrow.", "r²SCAN+U can choose the wrong magnetic order, or give one to a crystal that really has none."], "caution": "Some of these results are doubtful; see the notes after them.", "values": {"energy_to_exchange_two_nearby_atoms_eV": 5.2}, "structure": {"cell": {"a": 4.769, "c": 8.029}, "sites": [["K", "1a", 0, 0, 0], ["Cr", "1b", 0, 0, 0.5], ["S", "2d", "1/3", "2/3", 0.2898], ["O", "2d", "1/3", "2/3", 0.1093], ["O", "6g", 0.0594, 0.3561, 0.352]], "relaxed_in": "r²SCAN+U (U = 1 eV on Cr)", "starting_structure": "a calculated one from the Open Quantum Materials Database"}, "ground_state": {"method": "r²SCAN+U", "program": "dft", "energy_above_hull_meV_per_atom": 0, "magnetic_order": "ferromagnetic", "kind_of_order_is_decided_in_this_method": false}, "notes_on_the_results": {"notes": ["The pair is Cr–K (4.01 Å), whose exchange takes 5.20 eV.", "The exchanged K ends 1.1 Å and the exchanged Cr ends 1.8 Å from the site that it was given, so the energy is that of what the swap turns into, and not of a plain pair of antisites. The distances that shorten by 0.4 Å or more, to under 3.6 Å, are 1 K–K from 4.01 to 3.19 Å, 3 Cr–O from 3.24 to 1.96 Å, 1 Cr–K from 4.01 to 3.32 Å, 3 Cr–O from 2.89 to 2.18 Å, 3 Cr–S from 3.61 to 2.63 Å, 3 K–O from 4.29 to 3.22 Å and 21 more, which may include new bonds. In all, 1 Cr, 1 K, 3 S and 9 O move by 0.6 to 1.8 Å.", "The exchanged atoms' moments: Cr +2.5 μB, against +2.4 on its own site. Each is counted in a sphere whose size follows the atom's shortest bond, so part of a change can come from that. The crystal's gap in r²SCAN+U is 3.46 eV, and the swap leaves 2.0 empty states in it, about 2.6 eV above the valence band, and 1.0 empty states in it, about 3.1 eV above the valence band. Further empty levels lie down to about 0.3 eV under the conduction band, and its filled levels lie up to about 0.1 eV above the valence band.", "With a U, electrons can settle in several states. Those beside the swap weren't fully searched, and no start moved an electron between atoms, so a lower state may have been missed.", "One K lies 8.0 Å away, about as far as the supercell reaches, yet its bond to one O, which is 5.4 Å from the defect, goes from 3.24 to 3.41 Å. So the distortion may be that of the defect and its copies together, and a lone one's may differ. A learned potential (PET-OMat) gave DFT its first guess. It also pushed the atoms around this pair to look for other minima, and the lowest that it reached in that way led DFT to a higher form. Also relaxed: the same pair from a pushed guess, 0.30 eV higher.", "The remaining notes are on the crystal's structure and ground state.", "The magnetic order is undecided, since the lowest states are too close to rank with confidence."]}, "run_times": {"this_property": ["The learned potential PET-OMat, relaxations of a supercell with an antisite pair (108 atoms, 1 defect position): 2.7 min on 16 vCPUs (Intel Xeon).", "r²SCAN+U relaxation in a fixed cell, 3 runs (108 atoms, 4 k-points, spin-polarised): from 64 s to 1.9 min (both of those: 10 steps) on 16 vCPUs (AMD EPYC), summing to 4.9 min.", "r²SCAN+U single point, 5 runs (spin-polarised): from 6 s (12 atoms, 243 k-points) to 87 s (108 atoms, 3×3×3 k-mesh) on 16 vCPUs, summing to 4.8 min.", "r²SCAN+U single point (12 atoms, 36 k-points, spin-polarised): 7 s on 4 vCPUs (AMD EPYC).", "Together these used 3.3 vCPU-hours.", "Its runs, timed or not, include those on the perfect crystal."]}}